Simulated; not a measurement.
{"formula": "MnCrGeO6", "space_group": "P4_2nm", "property": "band gap and magnetic moments under pressure", "method": {"name": "r²SCAN+U (U = 1.7 eV on Mn and 1 eV on Cr), from cells of slightly less and more volume with the shape and atoms relaxed, at 0 K", "program": "dft", "known_error": "In our tests of r²SCAN on nine mostly stiff crystals without moments, the gap's dE/d ln V was on average 1.0 eV from the measured one and its dE/dP 7 meV per GPa, though a soft crystal's error per GPa can be many times that, and those tests say nothing of a magnet's slopes."}, "notes": ["The remaining notes are on the crystal's structure and ground state.", "In our tests on oxides, the gap in r²SCAN with a U missed measured ones by 0.5 eV on average, and was about as often too wide as too narrow.", "r²SCAN+U can choose the wrong magnetic order, or give one to a crystal that really has none."], "values": {"gap_slope_with_pressure_meV_per_GPa": 13.4, "gap_slope_with_log_volume_eV": -3.36, "least_direct_gap_slope_with_log_volume_eV": -2.96, "log_moment_slope_with_log_volume": 0.53, "hydrostatic_bulk_modulus_GPa": 252}, "structure": {"cell": {"a": 4.397, "c": 8.702}, "sites": [["Mn", "2a", 0, 0, 0], ["Cr", "2a", 0, 0, 0.332], ["Ge", "2a", 0, 0, 0.6642], ["O", "4c", 0.1956, 0.1956, 0.8307], ["O", "4c", 0.1959, 0.1959, 0.5004], ["O", "4c", 0.1966, 0.1966, 0.1644]], "relaxed_in": "r²SCAN+U (U = 1.7 eV on Mn and 1 eV on Cr)", "starting_structure": "a calculated one from the Alexandria database"}, "ground_state": {"method": "r²SCAN+U", "program": "dft", "energy_above_hull_meV_per_atom": 21, "band_gap_eV": 0.86, "magnetic_order": "antiferromagnetic"}, "notes_on_the_results": {"notes": ["With 2% less and more volume (steps of 0.02 in ln V), and the shape and atoms relaxed, in the same magnetic order, the pressure changes by +5.29 and −4.77 GPa, which is a bulk modulus of 252 GPa. Each 1% of volume changes a by 0.38% and c by 0.23%.", "The r²SCAN+U gap changes by +69 meV when squeezed and by −66 meV when stretched, so dE/d ln V is −3.36 eV and dE/dP is 13.4 meV per GPa.", "The least direct gap changes by +60 meV when squeezed and by −58 meV when stretched, so its dE/d ln V is −2.96 eV and its dE/dP is 11.8 meV per GPa.", "The integral of the spin density's size, which is 0.61 μB per atom, changes by −1.02% when squeezed and by +1.08% when stretched, so d ln m/d ln V is 0.53."]}, "run_times": {"this_property": ["r²SCAN+U relaxation in a fixed cell, 5 runs (36 atoms, 147 k-points, spin-polarised): from 41 s (2 steps) to 92 s (5 steps) on 16 vCPUs (AMD EPYC), summing to 4.8 min.", "r²SCAN+U single point with band energies, 3 runs (36 atoms, 147 k-points, bands at 33 k-points, spin-polarised): 36 to 44 s each on 16 vCPUs (AMD EPYC), summing to 2.0 min.", "Together these used 1.8 vCPU-hours."]}}